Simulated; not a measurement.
{"formula": "KNaBeF4", "space_group": "P2_1/m", "property": "refractive index and optical absorption", "method": {"name": "r²SCAN by independent particles, moved to HSE06's gap, without excitons, local fields, phonons or spin–orbit coupling", "program": "dft", "known_error": "In our tests on 54 crystals with direct gaps over 1.2 eV, it missed the refractive index measured below the gap by 3% on average, while Abbe numbers were about a quarter too high, and absorption near the edge was often only half the measured."}, "notes": ["The onsets rest on HSE06's gap, which is too narrow in such halides, and leave out excitons, which lower a real edge and so take back part of that error. In our tests on five, that gap lay from 1.5 eV under the measured edge of absorption to 0.3 above it.", "The remaining notes are on the crystal's structure and ground state.", "The gap of a halide in r²SCAN is typically 25 to 35% too narrow, by our tests."], "structure": {"cell": {"a": 4.829, "b": 5.434, "c": 7.073, "beta": 105.82}, "sites": [["K", "2e", 0.206, 0.25, 0.1025], ["Na", "2e", 0.8206, 0.25, 0.5078], ["Be", "2e", 0.3833, 0.25, 0.7062], ["F", "2e", 0.3332, 0.25, 0.4789], ["F", "2e", 0.7056, 0.25, 0.8097], ["F", "4f", 0.2309, 0.0178, 0.7545]], "relaxed_in": "r²SCAN", "starting_structure": "a calculated one from the Alexandria database"}, "values": {"refractive_index_at_long_wavelengths": 1.36, "electronic_permittivity": 1.86, "refractive_index_at_589_nm": 1.37, "birefringence_at_long_wavelengths": 0.005, "birefringence_at_589_nm": 0.005, "abbe_number": 130, "onset_of_direct_absorption_at_1_per_μm_eV": 9.67, "onset_above_band_gap_eV": 0.28, "onset_of_direct_absorption_at_10_per_μm_eV": 10.22, "direct_absorption_at_589_nm_per_μm": 0, "efficiency_of_an_ideal_solar_cell_0.5_μm_thick_by_direct_absorption_percent": 0.0}, "ground_state": {"method": "r²SCAN", "program": "dft", "energy_above_hull_meV_per_atom": 20, "magnetic_order": "none"}, "notes_on_the_results": {"notes": ["Every transition is moved up by 1.33 eV, which makes the least direct gap 9.51 eV, as in HSE06. The band gap in HSE06 is 9.39 eV, and without phonons nothing is absorbed between the two.", "The transition across r²SCAN's least direct gap, at Γ, is forbidden or nearly so: its Kane energy 2|p|²/m is under 0.01 eV. The first transition at that point whose mean Kane energy is 1 eV or more lies 0.09 eV higher.", "Some polarisation reaches 1 per μm at 9.61 eV, and at 9.85 eV all of them do, a spread of 0.24 eV. The first polarisation lies along b and the last at 40° from c, 90° apart.", "Up to 17 eV, the mean ε₂, smoothed by 0.1 eV, has peaks of 1.4 at 13.3 eV and 1.0 at 16.0 eV."]}, "run_times": {"this_property": ["HSE06 single point with band energies (14 atoms, 30 k-points, bands at 8 k-points): 12 s on 16 vCPUs (Intel Xeon).", "r²SCAN single point with independent-particle optics (14 atoms, 90 k-points, 96 bands, k·p interpolation between the k-points): 72 s on 4 vCPUs (Intel Xeon).", "r²SCAN single point with independent-particle optics (14 atoms, 90 k-points, 1 k-point for the optics, 33 empty bands): 15 s on 4 vCPUs (Intel Xeon).", "Together these used 9.0 vCPU-minutes."]}}